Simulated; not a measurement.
{"formula": "CuMg2O3", "space_group": "C2/m", "property": "magnetic ground state among collinear orders", "method": {"name": "r²SCAN", "program": "dft", "known_error": "On insulators without a U in our tests, it told rightly whether a magnet has a net moment or is an antiferromagnet in 124 of 135, missed measured ordered moments by 0.4 μB on average, and gave an order to 9 of 22 that really have none. Its competing phases and elements may have used one too. Put on one zero, their energies agreed within 0.13 meV per atom in nine of ten, but about one magnetic run in fifty ended in another state."}, "notes": ["The moments are spins alone, and a site's is that within a sphere whose radius is about 0.4 of its atom's shortest bond.", "A label such as O2 counts that element's sites, in the structure's order."], "caution": "Some of these results are doubtful; see the notes after them.", "values": {"magnetic_order": "antiferromagnetic", "kind_of_order_is_decided_in_this_method": true, "net_moment_μB_per_formula_unit": 0.0, "site_moments_μB": {"Cu": [0.59, -0.59], "O2": [0.06, -0.06]}, "list_of_orders_from_another_structure_or_filling": [{"order": "parallel spins", "energy_meV_per_magnetic_atom": 0}, {"order": "spins opposed in none of the Cu–Cu pairs at 2.98 Å, none at 4.18 Å and all at 5.16 Å", "energy_meV_per_magnetic_atom": 8.9}, {"order": "spins opposed in all of the Cu–Cu pairs at 2.98 Å, none at 4.18 Å and half at 5.16 Å", "energy_meV_per_magnetic_atom": 17.6}, {"order": "spins opposed in half of the Cu–Cu pairs at 2.98 Å, none at 4.18 Å and 3/4 at 5.16 Å", "energy_meV_per_magnetic_atom": 23}, {"order": "the ground state's order (spins opposed in half of the Cu–Cu pairs at 2.98 Å, all at 4.18 Å and half at 5.16 Å)", "energy_meV_per_magnetic_atom": 75}]}, "structure": {"cell": {"a": 9.27, "b": 4.115, "c": 3.043, "beta": 102.52}, "sites": [["Cu", "2a", 0, 0, 0], ["Mg", "4i", 0.3323, 0, 0.3323], ["O", "2b", 0, 0.5, 0], ["O", "4i", 0.1732, 0, 0.7184]], "relaxed_in": "r²SCAN", "starting_structure": "a calculated one from the Open Quantum Materials Database"}, "ground_state": {"method": "r²SCAN", "program": "dft", "energy_above_hull_meV_per_atom": 60}, "notes_on_the_results": {"notes": ["By their coarse meshes of k-points, the list's energies can be several meV off.", "The runs in the list of orders had another structure, spin state or filling of the orbitals than the ground state, so their energies don't measure the coupling of its spins.", "The crystal's relaxation began in space group Immm with 6 atoms in the primitive cell, and didn't keep that symmetry.", "Spins are opposed in half of the Cu–Cu pairs at 3.04 Å and in all at 4.12 Å. The pairs that O bridges at over 140° are Cu–O–Cu at 4.12 Å (180°), all opposed.", "This is the lowest state found from nine collinear starts. The list's distances and energies, per Cu, are from rougher runs with fewer k-points, on the structure to which parallel spins first relaxed. With the two compared states relaxed and with the full k-points, this state lies 81 meV per Cu below parallel spins. The list leaves out further states, from +27 up.", "This order ends lower than in the list, after a relaxation that strains the crystal by up to 7.3% and shifts atoms by up to 0.14 Å.", "Parallel spins gain 88 meV per Cu by a distortion that changes the crystal's symmetry, to which an opposed order led, and the comparison allows for that.", "Without a U, the gap in r²SCAN of a compound with moments on an open d shell can be several times too narrow."]}}